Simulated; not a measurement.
{"formula": "NaTlMgBr4", "space_group": "P2_1/m", "property": "electric field gradients and quadrupole couplings", "method": {"name": "r²SCAN+rVV10", "program": "dft", "known_error": "In our tests on 74 crystals, 83 quadrupole couplings of various elements lay typically 10% from the measured ones, and within 25% four times in five, though small ones can be far off."}, "notes": ["The gradients are for atoms at rest. Vzz is the tensor's principal value of largest size. A coupling is the size of eQVzz/h, for the isotope's tabulated quadrupole moment Q (Stone, IAEA, INDC(NDS)-0833, 2021). A site's number counts its element's sites in the structure's order.", "Spin–orbit coupling is left out, which can move the gradients at and beside Tl. In our tests it moved some heavy elements' by next to nothing, and Bi's in Bi₂Se₃ by over half.", "We haven't compared a gradient at Tl with measurement, so the known error doesn't cover it.", "The remaining notes are on the crystal's structure and ground state.", "Without spin–orbit coupling, the gap in r²SCAN+rVV10 of a halide of Tl or Pb is typically about 10% too narrow.", "With spin–orbit coupling a gap in r²SCAN+rVV10 is usually too narrow, so it needn't be nearer the real one than the gap without."], "values": {"sites": {"Na": {"Vzz_1e21_V_per_m2": -0.48, "asymmetry": 0.57, "isotope": "23Na", "quadrupole_coupling_size_MHz": 1.21, "highest_NQR_line_MHz": 0.636}, "Tl": {"Vzz_1e21_V_per_m2": -6.86, "asymmetry": 0.4}, "Mg": {"Vzz_1e21_V_per_m2": 0.54, "asymmetry": 0.63, "isotope": "25Mg", "quadrupole_coupling_size_MHz": 2.59, "highest_NQR_line_MHz": 0.728}, "Br1": {"Vzz_1e21_V_per_m2": 14.4, "asymmetry": 0.2, "Vzz_axis": "towards a neighbouring Mg", "isotope": "79Br", "quadrupole_coupling_size_MHz": 107, "highest_NQR_line_MHz": 53.9}, "Br2": {"Vzz_1e21_V_per_m2": 12.7, "asymmetry": 0.13, "Vzz_axis": "towards a neighbouring Mg", "isotope": "79Br", "quadrupole_coupling_size_MHz": 94.9, "highest_NQR_line_MHz": 47.6}, "Br3": {"Vzz_1e21_V_per_m2": 5.3, "asymmetry": 0.45, "Vzz_axis": "towards a neighbouring Mg", "isotope": "79Br", "quadrupole_coupling_size_MHz": 39.6, "highest_NQR_line_MHz": 20.4}}}, "structure": {"cell": {"a": 7.082, "b": 7.33, "c": 8.752, "beta": 107.07}, "sites": [["Na", "2e", 0.2253, 0.25, 0.0609], ["Tl", "2e", 0.2292, 0.25, 0.5534], ["Mg", "2e", 0.766, 0.25, 0.1777], ["Br", "2e", 0.5386, 0.25, 0.9038], ["Br", "2e", 0.5778, 0.25, 0.3747], ["Br", "4f", -0.0082, 0.4939, 0.7751]], "relaxed_in": "r²SCAN+rVV10", "starting_structure": "a calculated one from the Alexandria database"}, "ground_state": {"method": "r²SCAN+rVV10", "program": "dft", "energy_above_hull_meV_per_atom": 76, "magnetic_order": "none"}, "notes_on_the_results": {"notes": ["By Löwdin's projections, Br1's p orbital along the axis of Vzz holds 1.80 electrons, and the two across it 1.94 each on average; Br2's p orbital along the axis of Vzz holds 1.81 electrons, and the two across it 1.91 each on average; Br3's p orbital along the axis of Vzz holds 1.86 electrons, and the two across it 1.88 each on average. These counts move charge from anions to cations, so they compare only between sites with like neighbours, and to about 0.03 electron. In our tests an imbalance of under 0.2 electron followed the gradient poorly."]}, "run_times": {"this_property": ["r²SCAN+rVV10 single point with electric field gradients (14 atoms, 90 k-points): 5 s on 16 vCPUs (AMD EPYC).", "r²SCAN+rVV10 single point (14 atoms, 90 k-points): 11 s on 16 vCPUs (Intel Xeon).", "Together these used 4.3 vCPU-minutes."]}}